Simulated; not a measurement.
{"formula": "CsCeCr2O8", "space_group": "C2/m", "property": "relaxed structure and formation energy", "method": {"name": "r²SCAN+U (U = 1 eV on Ce and 1 eV on Cr)", "program": "dft", "known_error": "On oxides and halides of Ce and uranium in our tests, it missed measured formation enthalpies by 0.04 eV per atom on average."}, "notes": ["DFT took every step of the relaxation. No distortion of lower symmetry was looked for, except any that an order of spins or orbitals brings, so the crystal may be unstable against one.", "The hull is built from a list of measured and predicted phases of these elements, in the same method. Most of those were relaxed by a learned potential and then loosely by DFT, which in a few left the potential's cell as it was.", "The energies of the metals with a U, and of O₂, F₂ and Cl₂, each have a shift that is fitted to measured formation enthalpies.", "A label such as O1 counts that element's sites, in the structure's order.", "The formation energy is relative to bcc Cs, Ce's fitted energy, Cr's fitted energy and O₂'s fitted energy.", "Our list of phases has no other structure of this formula, so none was compared.", "The electrons with a U may settle in several states, and this is the lowest that a search found in this cell. The moment on Ce is the spin alone, without the orbital moment, which opposes the spin and is usually larger.", "In our tests on UO₂, CeO₂ and CeF₃, the gap in r²SCAN+U was about 1 to 3 eV too narrow (against the measured gaps in Chen and Kaltsoyannis, J. Phys. Chem. C 126, 11426, 2022; Lukens et al., Chemical Science, 2023; and Itoh et al., Journal of Luminescence, 2009).", "r²SCAN+U can choose the wrong magnetic order, or give one to a crystal that really has none."], "caution": "Some of these results are doubtful; see the notes after them.", "structure": {"cell": {"a": 9.247, "b": 5.903, "c": 8.916, "beta": 95.28}, "sites": [["Cs", "2a", 0, 0, 0], ["Ce", "2c", 0, 0, 0.5], ["Cr", "4i", 0.3843, 0, 0.7123], ["O", "4i", 0.253, 0, 0.5745], ["O", "4i", 0.3214, 0, 0.8736], ["O", "8j", 0.0155, 0.2698, 0.3036]], "relaxed_in": "r²SCAN+U (U = 1 eV on Ce and 1 eV on Cr)", "before_relaxation": {"source": "a calculated one from the Alexandria database", "space_group": "C2/m", "cell": {"a": 9.733, "b": 5.915, "c": 8.836, "beta": 94.05}, "sites": [["Cs", "2a", 0, 0, 0], ["Ce", "2c", 0, 0, 0.5], ["Cr", "4i", 0.3642, 0, 0.7154], ["O", "4i", 0.2181, 0, 0.5974], ["O", "4i", 0.3232, 0, 0.891], ["O", "8j", 0.0428, 0.264, 0.3202]]}}, "values": {"formation_energy_eV_per_atom": -2.323, "energy_above_hull_meV_per_atom": 50, "band_gap_eV": 0.24, "gap_is_direct": true, "least_direct_gap_eV": 0.24, "density_g_per_cm3": 3.46, "volume_Å3_per_atom": 20.2, "magnetic_order": "ferromagnetic", "kind_of_order_is_decided_in_this_method": false, "net_moment_μB_per_formula_unit": 1.0, "dimensions_of_bonding": 3, "is_polar": false, "nearest_neighbours_Å": {"Cr–O": 1.6, "Ce–O": 2.37, "Cs–O": 3.13}, "neighbours": {"Cs": "10 O (4 at 3.13, 2 at 3.27 and 4 at 3.52 Å)", "Ce": "6 O (2 at 2.37 and 4 at 2.38 Å) [CeO₆ octahedron, angles 84 to 96°]", "Cr": "4 O (1 at 1.60, 1 at 1.65 and 2 at 1.66 Å) [CrO₄ tetrahedron]", "O1": "1 Cr at 1.65 Å and 1 Ce at 2.37 Å", "O2": "1 Cr at 1.60 Å and 3 Cs (1 at 3.27 and 2 at 3.52 Å)", "O3": "1 Cr at 1.66 Å, 1 Ce at 2.38 Å and 1 Cs at 3.13 Å"}, "shortest_distances_of_other_pairs_Å": {"Ce–Cr": 3.72, "Cs–Cr": 3.99}, "lowest_mixture_of_other_formulas": [{"formula": "CsCr3O8", "space_group": "C2/m", "share_of_atoms": 0.5, "formation_energy_eV_per_atom": -1.967, "structure_is_by_analogy": true}, {"formula": "CeO2", "space_group": "Fm-3m", "share_of_atoms": 0.25, "formation_energy_eV_per_atom": -3.768, "structure_is_from": "the Materials Project"}, {"formula": "Cs2Cr2O7", "space_group": "C2/c", "share_of_atoms": 0.229, "formation_energy_eV_per_atom": -1.953, "structure_is_by_analogy": true}, {"formula": "O2", "share_of_atoms": 0.021}], "energy_above_that_mixture_meV_per_atom": 50}, "notes_on_the_results": {"notes": ["The lowest orders that were compared lie within 1 meV per magnetic atom of each other, so in this method the crystal would order only below about 10 K, if at all, unless other pairs of spins couple more strongly.", "Through its 6 O, Ce shares corners with 6 Cr. Through its 4 O, Cr shares corners with 3 Ce. That count leaves out Cs.", "Started from a learned potential's guess instead, DFT relaxes the crystal into another form, which isn't clearly lower.", "The CsCr₃O₈ in the mixture lies 6 meV per atom below a measured form, which is in space group Pnma (COD 1542252).", "The magnetic order is undecided, since the lowest states are too close to rank with confidence.", "Occupations of the f and d shells' natural orbitals, out of 1 for each spin, with U = 1 eV on Ce and 1 eV on Cr: Ce, majority 0.99, 0.03 × 3, 0.01 × 3 and minority 0.03 × 2, 0.02, 0.01 × 3, 0.00; Cr, 0.45, 0.44 × 2, 0.42 × 2 in both spins.", "The band gap is direct, at Γ. Both edges of the gap belong to the majority spin. The valence bands are as high at the zone-boundary point k = (1, 0, 0), to within 0.01 eV. Here k is in the reciprocal axes of the conventional cell."]}, "run_times": {"relaxation_and_ground_state": ["The learned potential PET-OMat, first guess at the structure, which DFT may not use (12 atoms): 22 s on 4 vCPUs (AMD EPYC).", "r²SCAN+U single point, 12 runs (12 atoms): from 34 s (32 k-points, spin-polarised, light settings) to 4.2 min (48 k-points, spin-polarised) on 4 vCPUs (Intel Xeon), summing to 23 min.", "r²SCAN+U single point, 33 runs: from 19 s (12 atoms, 80 k-points, spin-polarised, light settings) to 16 min (12 atoms, 256 k-points, spin-polarised) on 16 vCPUs, summing to 2.4 h.", "r²SCAN+U search for the lowest filling of the orbitals, 5 runs (12 atoms, spin-polarised, light settings): from 76 s (12 k-points) to 8.9 min (16 k-points) on 4 vCPUs (Intel Xeon), summing to 24 min.", "r²SCAN+U relaxation, with its SCF unconverged, 11 runs (spin-polarised): from 60 s (12 atoms, 80 k-points) to 8.9 min (12 atoms, 180 k-points, 2 steps) on 16 vCPUs, summing to 49 min.", "r²SCAN+U relaxation, 12 runs (12 atoms): from 25 s (196 k-points, 2 steps) to 1.8 h (180 k-points, spin-polarised, 20 steps) on 16 vCPUs, summing to 2.5 h.", "r²SCAN+U relaxation, 7 runs (spin-polarised): from 8.4 min (12 atoms, 196 k-points, 2 steps) to 20 min (24 atoms, 40 k-points, 9 steps) on 32 vCPUs (Intel Xeon), summing to 91 min.", "r²SCAN+U relaxation, unconverged (12 atoms, 90 k-points, 30 steps): 6.5 min on 16 vCPUs (AMD EPYC).", "r²SCAN+U single point with band energies, 2 runs (12 atoms, 224 k-points, spin-polarised): 44 s (bands at 292 k-points) and 51 s (bands at 29 k-points) on 16 vCPUs.", "Together these used 146 vCPU-hours."]}}